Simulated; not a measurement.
{"formula": "Y2ZnO4", "space_group": "C2/m", "property": "point defect", "of": {"defect": "Zr on Y's site", "site": ["Y", "4i", 0.1132, 0, 0.4517]}, "method": {"name": "DD-RSH-CAM supercell at one k-point, with the atoms held where r²SCAN left them after a search in PBEsol, and corrected for its size", "program": "VASP 6.6.1, with our DFT code for the band gap and the permittivities, and pydefect 0.10.1 for the correction", "known_error": "Seventeen donors' levels were 0.19 eV from measured ones on average, but the six deeper than 0.1 eV were 0.4 off and the worst 1.7."}, "notes": ["Only the nearest neighbours are listed, so longer bonds may be left out.", "In our tests on nine oxides of Zn, Cd or main-group metals, DD-RSH-CAM's gap was always wider than the measured one, by 0.7 eV on average. So this gap may be too wide, and levels may lie nearer one edge or both than is given.", "The remaining notes are on the crystal's structure and ground state.", "The gap in r²SCAN is typically 20 to 30% too narrow, by our tests."], "caution": "Some of these results are doubtful; see the notes after them.", "structure": {"cell": {"a": 13.357, "b": 3.541, "c": 9.724, "beta": 121.08}, "sites": [["Y", "4i", 0.1132, 0, 0.4517], ["Y", "4i", 0.3433, 0, 0.1874], ["Zn", "4i", 0.349, 0, 0.7898], ["O", "4i", 0.0809, 0, 0.6544], ["O", "4i", 0.2548, 0, 0.3677], ["O", "4i", 0.298, 0, 0.9326], ["O", "4i", 0.4546, 0, 0.7211]], "relaxed_in": "r²SCAN", "starting_structure": "a guess, made by putting other elements into another crystal's structure, and relaxing or resizing it with learned potentials"}, "values": {"host_band_gap_eV": 6.03, "stable_charges": null, "transition_levels": [{"charges": "+1/-1", "above_valence_band_eV": null, "below_conduction_band_eV": null}]}, "ground_state": {"method": "r²SCAN", "program": "our DFT code", "energy_above_hull_meV_per_atom": 63, "magnetic_order": "none"}, "notes_on_the_results": {"notes": ["Charges from +1 to −1 were calculated, in a supercell of 70 atoms whose images lie 9.7 Å apart. There, at one mean-value k-point, away from Γ, VASP relaxed 13 defect structures with PBEsol, and then, with r²SCAN, the best at each charge that the defect held. A relaxation stops, often at its first step in the second functional, once it is predicted to gain under 4 meV more in the first or 8 meV in the second, and that gain is counted. One that runs out of steps may have up to 50 meV left. The size correction (after Kumagai and Oba) uses a static permittivity of 11 to 25 by axis. Of two sites it is on the one that is lowest at a charge of +1, by 0.15 eV in PBEsol. Its other charges were started only there, and on another site its levels may differ.", "VASP then ran DD-RSH-CAM on two of the defect's structures and on the perfect cell, with the atoms held. Those are the states that were stable in r²SCAN or might become so, with any other spin that lay lowest in PBEsol but that neither of the two could hold, and the hybrid hasn't tested any other charge. The valence-band top is the perfect cell's highest level, moved by r²SCAN's step from its k-point to the true top, and the gap of 6.0 eV is DD-RSH-CAM's by our DFT code. DD-RSH-CAM's share of exact exchange falls from 100% at short range to 26% at long range, which is the inverse of the crystal's electronic permittivity, and is half way between at 0.3 Å.", "The study in r²SCAN has these doubts. At a charge of −1, but for the move of the conduction-band bottom to HSE06's, electrons are bound hardly more deeply than in the perfect crystal, if at all, and may lie on the host. So that charge isn't counted. Whether a charge more negative than 0 is stable isn't known, since that turns on an energy that this method can't give. The hybrid ran only on its structures, so a level beside a charge of −1 isn't settled here either.", "As the Fermi level rises through the gap, the defect's charge seems to go from +1 to −1. (+1/−1) isn't settled: at a charge of 0, the search for a trapped electron found only one that has at most a quarter of its orbital on any one atom, and whose depth this method can't give. Such a carrier can still be a small polaron that one atom shares with its neighbours. By r²SCAN or r²SCAN+rVV10, with the self-interaction taken out, most that we examined had over two thirds of their orbital on seven atoms. Whatever that state's energy, the charges +1 and −1 cross 4.82 eV above the valence-band top and 1.21 eV below the conduction-band bottom, so the donor level is at least that deep. The charge of −1 may not be stable at all, since the state at a charge of 0 may lie lower.", "Counting from the valence-band top, the study from r²SCAN's energies, in HSE06's gap of 4.6 eV, has (+1/−1) unsettled at 3.43 eV. Not all of that study's levels are settled.", "At a charge of +1, it has 7 O at 2.09 to 2.37 Å, where Y had 7 O at 2.23 to 2.48 Å. At a charge of −1, it has 7 O at 2.11 to 2.34 Å, where Y had 7 O at 2.23 to 2.48 Å, and 4 Zn atoms have moved 0.7 to 0.9 Å off their sites.", "At a charge of −1 at least one starting structure didn't settle, or rearranged the whole cell, and is left out. Where Zr has a partly filled d or f shell, its levels are less sure, since its structures and spins come from semilocal functionals, and a hybrid too can misplace such a shell."]}, "run_times": {"this_property": ["Our DFT code, r²SCAN DFPT permittivity and Born charges with their ground state (14 atoms, 54 k-points, further k-points of its own for the field's response): 14 s on 16 vCPUs (AMD EPYC).", "Our DFT code, RPA@r²SCAN dielectric matrix at one q-point with its ground state (14 atoms, 3 k-points, 822 empty bands, 150 eV screening cutoff): 11 s on 16 vCPUs (Intel Xeon).", "Our DFT code, DD-RSH-CAM single point (14 atoms, 36 k-points): 45 s on 16 vCPUs (Intel Xeon).", "Our DFT code, DD-RSH-CAM's screened stand-in single point with band energies (14 atoms, 36 k-points, bands at 2 k-points): 63 s on 16 vCPUs (Intel Xeon).", "Our DFT code, r²SCAN single point (14 atoms, 54 k-points): 9 s on 4 vCPUs (Intel Xeon).", "Our DFT code, HSE06 single point with band energies (14 atoms, 36 k-points, bands at 2 k-points): 43 s on 16 vCPUs (Intel Xeon).", "Our DFT code, r²SCAN single point with band energies (14 atoms, 108 k-points, bands at 4 k-points): 16 s on 4 vCPUs (Intel Xeon).", "Our DFT code, r²SCAN DFPT Γ-point phonons, permittivity and Born charges with their ground state (14 atoms, 54 k-points, further k-points of its own for the field's response): 34 s on 16 vCPUs (AMD EPYC).", "pydefect, finite-size charge corrections, 21 runs: 2 to 4 s each on 4 vCPUs, summing to 52 s.", "Its runs, timed or not, include those on the perfect crystal, and the semilocal search for the defect's structures."]}}